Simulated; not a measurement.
{"material": "amorphous SiO₂/largely crystalline HfO₂ with an oxide layer of 50% Sr and 50% V", "family": "dipole layers between amorphous silica and largely crystalline hafnia", "design": {"dopant": "V", "codopant": "Sr", "share": 50}, "added_cations_1e14_per_cm2": {"Sr": 3.63, "V": 3.63}, "method": "Learned potentials made this structure. NEP89 quenched the two films, and PET-MAD relaxed them, and then, with every mass set to 25 u, melted the middle of the stack at 5000 K, held it at 3200 K for 4.5 ps, cooled it to 1400 K in 9 ps and then to 100 K, and relaxed it. r²SCAN at 500 eV (PAW, Γ point, dipole correction) then relaxed it for up to 12 steps, towards 0.12 eV/Å. Atoms tagged 0 stayed where the potentials put them, and those tagged 2 moved as one body. The undoped stacks' and crystalline oxides' values were calculated beforehand in the DFT code, with the same PAW files. A threshold shift is the vacuum step of a blank, which is the same stack with a layer of HfO₂, less this stack's.", "check_against_measurements": "This method missed its check: for six elements, differences between mean shifts were 0.32 V off, where 0.25 was allowed and predicting no change gives 0.44. That supports a large change's direction, and not its size. The other quantities are unchecked. Measured with Sr alone, in other stacks: the most negative of five caps of unknown dose (Kirsch et al., Applied Physics Letters, 2008), whose shifts were 0.25 to 0.6 V in size (Sivasubramani et al., VLSI Symposium 2007). No measured shift was compared for V.", "limits": "There is no silicon channel, gate metal or fixed charge, and the layer was put at the interface by hand. The potentials have no explicit long-range electrostatics. PET-MAD's energies favour large dipoles more than r²SCAN's do, so it probably exaggerates differences between layers. The slab's free faces can set its gap. The melt's height is fixed by an assumed volume for each oxide, which the added thickness mostly repeats.", "note": "This is one small glass. Its step scatters from glass to glass by 0.6 to 1.2 V, depending on the layer, so only the mean of many is a prediction. A state's shares are as the DFT code divides it among the atoms, and another division would give other shares.", "zero_of_the_shifts": "The blank only adds HfO₂ to HfO₂, which should shift nothing, yet its vacuum step lies 0.26 ± 0.05 V from that of the stack with no layer, for an unknown cause. So the zero of these shifts is unsure by about that much, and those from the blank were mostly more negative than the measured ones.", "threshold_shift_of_all_cells_V": {"mean": -0.648, "standard_error": 0.08, "cells": 126, "mean_from_the_stack_with_no_layer": -0.387}, "r2SCAN": {"vacuum_step_hafnia_less_silica_eV": 1.571, "slab_gap_eV": 1.147, "highest_filled_state_shares": {"Si": 0.0, "O": 0.94, "Hf": 0.06, "V": 0.0, "Sr": 0.0}, "lowest_empty_state_shares": {"Si": 0.02, "O": 0.28, "Hf": 0.0, "V": 0.7, "Sr": 0.0}, "threshold_shift_V": -1.967, "largest_force_left_eV_per_angstrom": 0.1, "dopants": {"Sr": {"effective_coordination_number": 6.94, "oxygen_bond_angstrom": 2.602, "share_of_its_oxygens_on_Si": 0.57, "share_of_its_oxygens_on_Hf": 0.43}, "V": {"effective_coordination_number": 3.69, "oxygen_bond_angstrom": 1.714, "share_of_its_oxygens_on_Si": 0.35, "share_of_its_oxygens_on_Hf": 0.35}}, "Si_O_Si_bridges": 41, "oxygens_on_one_Si": 14, "O_O_bonds": 0}, "structure_from_the_learned_potentials": {"cell_angstrom": [10.5, 10.5, 31.0], "elements": "Si O O Si Si Si Si O O Si Si O Si O O O O O O Si O O Si O O O O Si O Si O Si O O O O O O Si O O O Si O Si O Si Si O Si O Si Si O O Si O O O O O O O Si O Si O O O O O O O O O O Hf O O O O O O Hf Hf O Hf Hf Hf Hf O Hf O O Hf Hf Hf O O O O O O Hf Hf O O O O O O O Hf O O Hf O O O O O Hf O Hf O O O O O O O Hf O Hf O Hf Hf O O O Hf O Hf Hf O O O V V O O O O V O Sr O Sr Sr O Sr O V O O O", "tags": "1110011111001010100011011001101010001010101110000111001010011011011101011112112112111111121112112111212211211121221112212111221212211211211122111111111111111111111111", "positions_angstrom": [[0.114, 1.626, 13.186], [8.326, 4.848, 13.34], [4.304, 7.096, 10.405], [3.596, 3.694, 6.857], [5.059, 10.08, 8.676], [7.488, 3.141, 16.848], [3.874, 5.822, 11.337], [10.075, 0.206, 12.523], [8.962, 9.107, 14.731], [2.083, 9.251, 12.6], [6.963, 6.134, 8.444], [6.933, 4.547, 8.734], [10.05, 9.663, 11.282], [4.485, 0.013, 5.466], [1.985, 1.07, 16.707], [4.47, 0.942, 7.98], [1.322, 2.429, 12.469], [0.477, 1.61, 8.124], [4.698, 9.013, 7.529], [1.615, 8.083, 7.315], [2.237, 5.599, 11.167], [10.463, 5.943, 9.546], [4.222, 6.594, 6.809], [10.4, 4.644, 11.693], [8.022, 3.725, 10.922], [10.227, 4.294, 7.466], [6.672, 10.283, 8.843], [4.559, 8.556, 11.046], [3.809, 2.41, 13.383], [5.058, 1.201, 6.463], [7.78, 10.465, 16.762], [3.952, 9.093, 6.065], [9.982, 0.007, 9.937], [4.401, 7.62, 5.529], [2.312, 8.982, 6.106], [0.42, 6.954, 7.243], [2.532, 0.288, 12.365], [8.428, 6.353, 7.741], [4.366, 3.205, 9.892], [5.656, 6.439, 7.552], [0.928, 8.802, 11.481], [4.059, 3.789, 8.404], [2.832, 1.862, 12.218], [3.333, 2.251, 10.721], [7.206, 3.24, 9.627], [4.502, 2.638, 6.012], [7.608, 0.792, 7.944], [0.862, 3.185, 7.941], [8.03, 2.126, 8.816], [7.325, 7.834, 11.151], [6.297, 6.007, 14.788], [0.918, 4.956, 10.432], [9.959, 5.845, 7.982], [2.048, 3.235, 6.84], [8.778, 8.622, 11.363], [10.395, 0.1, 8.377], [7.088, 7.167, 9.702], [1.39, 3.783, 9.367], [3.802, 5.15, 6.208], [4.231, 9.74, 10.006], [3.548, 8.558, 12.308], [8.996, 0.065, 7.515], [6.294, 9.237, 14.838], [3.493, 0.532, 16.897], [0.916, 9.347, 8.116], [8.991, 3.968, 12.184], [5.816, 2.486, 9.964], [6.095, 8.845, 11.479], [6.688, 1.162, 6.628], [4.606, 4.534, 10.757], [2.917, 7.122, 7.724], [7.296, 6.716, 12.278], [3.831, 10.115, 21.614], [1.244, 3.432, 20.981], [6.149, 3.298, 20.771], [6.638, 0.045, 25.534], [7.54, 4.108, 19.642], [5.739, 5.628, 19.341], [8.568, 5.821, 23.894], [4.062, 0.649, 18.402], [3.635, 9.46, 16.479], [9.832, 3.781, 23.152], [5.94, 3.717, 13.479], [4.81, 2.086, 19.631], [9.81, 7.351, 19.678], [6.298, 7.994, 21.631], [0.631, 10.336, 19.581], [4.806, 6.392, 21.085], [10.317, 2.18, 21.784], [5.165, 5.621, 24.403], [9.002, 7.357, 21.702], [5.455, 2.199, 22.7], [10.144, 0.992, 18.002], [3.478, 9.212, 24.362], [5.525, 9.605, 20.817], [10.257, 5.694, 22.59], [7.504, 7.399, 23.188], [3.884, 2.222, 21.362], [4.223, 3.375, 18.316], [0.413, 8.718, 20.797], [6.55, 4.622, 25.377], [6.051, 5.793, 22.594], [0.27, 7.322, 23.658], [5.398, 9.664, 24.343], [4.763, 5.051, 17.546], [3.103, 5.919, 18.378], [7.312, 2.488, 23.444], [3.472, 7.383, 22.082], [1.282, 0.74, 21.243], [9.588, 9.1, 18.643], [1.89, 2.284, 23.278], [9.31, 0.637, 20.498], [2.642, 0.356, 23.106], [5.963, 7.692, 24.514], [8.178, 6.184, 19.318], [6.656, 7.328, 18.48], [9.031, 3.406, 20.6], [6.283, 0.077, 22.726], [4.524, 3.908, 23.38], [7.468, 2.38, 18.33], [3.411, 6.352, 24.906], [2.695, 3.792, 22.384], [2.319, 7.107, 16.245], [8.173, 0.3, 18.859], [8.446, 9.078, 23.805], [9.79, 0.613, 23.249], [1.847, 9.135, 18.491], [8.802, 2.208, 25.483], [1.114, 3.42, 18.316], [1.738, 5.447, 22.871], [4.358, 1.098, 23.93], [0.436, 2.438, 16.798], [6.884, 4.556, 17.382], [8.08, 0.737, 24.364], [7.7, 7.612, 16.791], [10.115, 9.132, 22.629], [8.204, 3.864, 24.579], [6.329, 0.772, 19.999], [0.374, 5.903, 20.636], [3.411, 4.939, 20.758], [2.361, 7.48, 23.661], [1.356, 9.411, 23.41], [3.325, 7.969, 17.955], [1.684, 4.831, 19.532], [5.09, 7.08, 17.091], [4.312, 1.448, 15.756], [4.678, 8.047, 19.551], [6.414, 5.37, 13.343], [4.824, 2.836, 14.833], [9.281, 2.515, 12.833], [6.509, 2.58, 15.658], [10.252, 6.836, 15.656], [7.084, 9.074, 19.249], [7.636, 9.01, 15.808], [1.036, 4.457, 15.916], [9.692, 7.043, 13.405], [4.264, 4.168, 15.617], [4.267, 7.799, 14.694], [8.013, 1.109, 14.484], [1.618, 8.754, 14.01], [0.622, 9.428, 16.138], [0.144, 1.394, 14.76], [0.929, 6.043, 16.493], [4.593, 6.023, 12.788], [0.458, 6.231, 18.196], [8.974, 2.984, 16.277]]}, "structure_after_r2SCAN": {"cell_angstrom": [10.5, 10.5, 31.0], "elements": "Si O O Si Si Si Si O O Si Si O Si O O O O O O Si O O Si O O O O Si O Si O Si O O O O O O Si O O O Si O Si O Si Si O Si O Si Si O O Si O O O O O O O Si O Si O O O O O O O O O O Hf O O O O O O Hf Hf O Hf Hf Hf Hf O Hf O O Hf Hf Hf O O O O O O Hf Hf O O O O O O O Hf O O Hf O O O O O Hf O Hf O O O O O O O Hf O Hf O Hf Hf O O O Hf O Hf Hf O O O V V O O O O V O Sr O Sr Sr O Sr O V O O O", "tags": "1110011111001010100011011001101010001010101110000111001010011011011101011112112112111111121112112111212211211121221112212111221212211211211122111111111111111111111111", "positions_angstrom": [[0.063, 1.541, 13.174], [8.275, 4.758, 13.353], [4.275, 7.022, 10.388], [3.596, 3.694, 6.857], [5.059, 10.08, 8.676], [7.226, 2.854, 16.894], [3.824, 5.768, 11.346], [10.032, 0.116, 12.51], [8.725, 8.986, 14.793], [1.983, 9.119, 12.551], [6.963, 6.134, 8.444], [6.933, 4.547, 8.734], [9.99, 9.593, 11.258], [4.485, 0.013, 5.466], [1.773, 0.78, 16.78], [4.47, 0.942, 7.98], [1.303, 2.326, 12.483], [0.477, 1.61, 8.124], [4.698, 9.013, 7.529], [1.615, 8.083, 7.315], [2.183, 5.583, 11.183], [10.442, 5.927, 9.546], [4.222, 6.594, 6.809], [10.349, 4.564, 11.668], [7.952, 3.69, 10.94], [10.227, 4.294, 7.466], [6.672, 10.283, 8.843], [4.5, 8.487, 11.04], [3.842, 2.138, 13.288], [5.058, 1.201, 6.463], [7.373, 10.257, 16.794], [3.952, 9.093, 6.065], [9.963, -0.024, 9.927], [4.401, 7.62, 5.529], [2.312, 8.982, 6.106], [0.42, 6.954, 7.243], [2.417, 0.148, 12.234], [8.428, 6.353, 7.741], [4.318, 3.148, 9.888], [5.656, 6.439, 7.552], [0.839, 8.69, 11.415], [4.059, 3.789, 8.404], [2.782, 1.712, 12.159], [3.282, 2.151, 10.663], [7.175, 3.229, 9.622], [4.502, 2.638, 6.012], [7.608, 0.792, 7.944], [0.862, 3.185, 7.941], [8.03, 2.126, 8.816], [7.262, 7.769, 11.176], [6.201, 5.879, 14.802], [0.88, 4.932, 10.445], [9.959, 5.845, 7.982], [2.048, 3.235, 6.84], [8.695, 8.593, 11.347], [10.395, 0.1, 8.377], [7.053, 7.154, 9.696], [1.39, 3.783, 9.367], [3.802, 5.15, 6.208], [4.222, 9.688, 9.988], [3.458, 8.442, 12.277], [8.996, 0.065, 7.515], [6.02, 8.958, 14.818], [3.278, 0.226, 16.922], [0.916, 9.347, 8.116], [8.944, 3.896, 12.194], [5.785, 2.461, 9.93], [6.027, 8.777, 11.487], [6.688, 1.162, 6.628], [4.522, 4.455, 10.778], [2.917, 7.122, 7.724], [7.251, 6.628, 12.268], [3.522, 9.606, 21.667], [0.897, 3.017, 21.03], [5.863, 2.972, 20.788], [6.314, -0.497, 25.579], [7.251, 3.822, 19.7], [5.445, 5.276, 19.346], [8.244, 5.279, 23.938], [3.942, 0.312, 18.379], [3.336, 9.148, 16.513], [9.508, 3.239, 23.197], [5.862, 3.615, 13.533], [4.586, 1.771, 19.673], [9.511, 6.972, 19.716], [5.975, 7.511, 21.661], [0.292, 9.986, 19.605], [4.495, 5.957, 21.12], [10.027, 1.719, 21.86], [4.841, 5.079, 24.448], [8.682, 6.817, 21.744], [5.121, 1.671, 22.768], [9.876, 0.612, 17.914], [3.154, 8.671, 24.406], [5.258, 9.198, 20.896], [9.923, 5.137, 22.584], [7.18, 6.857, 23.232], [3.612, 1.73, 21.375], [3.938, 3.009, 18.304], [-0.05, 8.414, 20.84], [6.226, 4.081, 25.422], [5.69, 5.298, 22.623], [-0.054, 6.78, 23.702], [5.074, 9.122, 24.388], [4.45, 4.707, 17.6], [2.799, 5.596, 18.455], [6.988, 1.946, 23.489], [3.109, 6.87, 22.096], [0.989, 0.31, 21.27], [9.243, 8.774, 18.681], [1.566, 1.742, 23.323], [9.029, 0.488, 20.415], [2.318, -0.186, 23.151], [5.639, 7.15, 24.558], [7.864, 5.888, 19.281], [6.341, 7.014, 18.486], [8.746, 3.326, 20.742], [5.959, -0.465, 22.771], [4.2, 3.366, 23.425], [7.184, 2.099, 18.377], [3.087, 5.811, 24.95], [2.383, 3.269, 22.43], [2.031, 6.797, 16.289], [7.846, -0.048, 18.869], [8.122, 8.537, 23.85], [9.466, 0.071, 23.294], [1.539, 8.783, 18.542], [8.478, 1.666, 25.528], [0.838, 3.092, 18.36], [1.414, 4.905, 22.916], [4.034, 0.557, 23.975], [0.202, 2.123, 16.841], [6.576, 4.264, 17.342], [7.756, 0.195, 24.409], [7.374, 7.423, 16.799], [9.789, 8.56, 22.738], [7.88, 3.322, 24.623], [6.059, 0.421, 20.108], [0.186, 5.623, 20.685], [3.142, 4.427, 20.797], [2.037, 6.938, 23.706], [1.032, 8.869, 23.454], [3.044, 7.636, 18.016], [1.419, 4.457, 19.621], [4.773, 6.742, 17.099], [4.043, 1.163, 15.738], [4.395, 7.672, 19.578], [6.333, 5.228, 13.367], [4.66, 2.528, 14.868], [9.238, 2.428, 12.798], [6.293, 2.262, 15.658], [9.979, 6.605, 15.684], [6.775, 8.731, 19.314], [7.335, 8.815, 15.82], [0.734, 4.174, 15.942], [9.526, 6.994, 13.455], [4.049, 3.86, 15.608], [4.012, 7.52, 14.754], [8.006, 0.95, 14.544], [1.486, 8.615, 13.954], [0.441, 9.13, 16.192], [0.047, 1.284, 14.741], [0.624, 5.751, 16.529], [4.524, 5.938, 12.794], [0.139, 5.891, 18.22], [8.712, 2.678, 16.319]]}, "run_times": ["melt and quench of 2 cells with the learned potential PET-MAD, 64 runs (166 atoms): 2,007 to 5,670 s each on 4 vCPUs (AMD EPYC, Intel Xeon).", "r²SCAN relaxation, 128 runs (166 atoms): 115 to 1,144 s each on 16 vCPUs (AMD EPYC, Intel Xeon).", "HSE06 single point, 4 runs (166 atoms): 723 to 1,045 s each on 16 vCPUs (AMD EPYC, Intel Xeon)."]}